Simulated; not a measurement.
{"formula": "NaAlCr2O8", "space_group": "C2/m", "property": "electric field gradients and quadrupole couplings", "method": {"name": "r²SCAN", "program": "dft", "known_error": "In our tests on 74 crystals, 83 quadrupole couplings of various elements lay typically 10% from the measured ones, and within 25% four times in five, though small ones can be far off."}, "notes": ["The gradients are for atoms at rest. Vzz is the tensor's principal value of largest size. A coupling is the size of eQVzz/h, for the isotope's tabulated quadrupole moment Q (Stone, IAEA, INDC(NDS)-0833, 2021). A site's number counts its element's sites in the structure's order.", "The remaining notes are on the crystal's structure and ground state.", "The gap in r²SCAN is typically 20 to 30% too narrow, by our tests."], "caution": "Some of these results are doubtful; see the notes after them.", "values": {"sites": {"Na": {"Vzz_1e21_V_per_m2": -0.86, "asymmetry": 0.68, "isotope": "23Na", "quadrupole_coupling_size_MHz": 2.16, "highest_NQR_line_MHz": 1.16}, "Al": {"Vzz_1e21_V_per_m2": 0.185, "asymmetry": 0.61, "Vzz_axis": "along a", "isotope": "27Al", "quadrupole_coupling_size_MHz": 0.656, "highest_NQR_line_MHz": 0.185}, "Cr": {"Vzz_1e21_V_per_m2": 1.38, "asymmetry": 0.29, "isotope": "53Cr", "quadrupole_coupling_size_MHz": 5.02, "highest_NQR_line_MHz": 2.54}, "O1": {"Vzz_1e21_V_per_m2": 3.79, "asymmetry": 0.9, "isotope": "17O", "quadrupole_coupling_size_MHz": 2.35, "highest_NQR_line_MHz": 0.631}, "O2": {"Vzz_1e21_V_per_m2": 2.04, "asymmetry": 0.3, "isotope": "17O", "quadrupole_coupling_size_MHz": 1.26, "highest_NQR_line_MHz": 0.373}, "O3": {"Vzz_1e21_V_per_m2": 5.48, "asymmetry": 0.35, "isotope": "17O", "quadrupole_coupling_size_MHz": 3.39, "highest_NQR_line_MHz": 0.995}}}, "structure": {"cell": {"a": 8.407, "b": 5.381, "c": 6.765, "beta": 90.76}, "sites": [["Na", "2a", 0, 0, 0], ["Al", "2c", 0, 0, 0.5], ["Cr", "4i", 0.3607, 0, 0.725], ["O", "4i", 0.2201, 0, 0.5568], ["O", "4i", 0.2872, 0, 0.9397], ["O", "8j", 0.0289, 0.2437, 0.3014]], "relaxed_in": "r²SCAN", "starting_structure": "a calculated one from the Open Quantum Materials Database"}, "ground_state": {"method": "r²SCAN", "program": "dft", "energy_above_hull_meV_per_atom": 0, "magnetic_order": "none"}, "notes_on_the_results": {"notes": ["By Löwdin's projections, Al's p orbital along the axis of Vzz holds 0.42 electrons, and the two across it 0.43 each on average. These counts move charge from anions to cations, so they compare only between sites with like neighbours, and to about 0.03 electron. In our tests an imbalance of under 0.2 electron followed the gradient poorly.", "Where the asymmetry is near 1, Vzz's sign and axis say little."]}, "run_times": {"this_property": ["r²SCAN single point with electric field gradients (12 atoms, 240 k-points): 25 s on 4 vCPUs (Intel Xeon).", "r²SCAN single point (12 atoms, 240 k-points): 32 s on 4 vCPUs (Intel Xeon).", "Together these used 3.8 vCPU-minutes."]}}